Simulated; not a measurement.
{"material": "KNbO₃/Ca₀.₅Pb₀.₅Zr₀.₅Ti₀.₅O₃ on Ba₀.₅Pb₀.₅Hf₀.₅Ti₀.₅O₃(001)", "family": "junctions of perovskite oxides", "design": {"substrate": "Ba0.5Pb0.5Hf0.5Ti0.5O3", "face": "001", "first": "KNbO3", "second": "Ca0.5Pb0.5Zr0.5Ti0.5O3"}, "junction": "KNbO₃/Ca₀.₅Pb₀.₅Zr₀.₅Ti₀.₅O₃ on Ba₀.₅Pb₀.₅Hf₀.₅Ti₀.₅O₃(001)", "structure": "perovskite", "substrate": "Ba₀.₅Pb₀.₅Hf₀.₅Ti₀.₅O₃", "face": "(001)", "method": {"program": "dft", "version": "0.2.0 for most permittivities and relaxations of superlattices", "settings": "PAW at 520 eV. Each layer is relaxed in r²SCAN as a strained bulk crystal. Its band edges are those of a dielectric-dependent hybrid, which is PBE0 with its share of exact exchange set once to the inverse of the layer's electronic permittivity in r²SCAN. r²SCAN adds the shifts from a finer k-mesh and from spin–orbit coupling. The potentials at the atoms of an r²SCAN superlattice line up the two layers, whose middles are held while the interfaces relax, and the barriers are the mean of its two interfaces'."}, "check_against_measurements": {"summary": "The barrier for holes was compared with five measured junctions (Schafranek et al., 2011; Treske et al., 2015; Baniecki et al., 2017; Kim et al., 2019; Hoffmann et al., 2026), which are too few for a verdict. Two of the five are photoemission values that their authors think 0.3 and 0.4 eV too small, and two more junctions were left out since laboratories disagree. Its mean error was 0.58 eV in a value, more than the measured values' mean size of 0.34 eV, and 0.43 eV in a change between two junctions, which beats predicting no change (0.73 eV) only through one of the five. Two barriers calculated as 1.1 eV were measured as 0.16 and 0.30 eV, and one calculated as −0.54 eV as 0.15 eV. HSE06, which hadn't been chosen beforehand, did better on the same five, with 0.37 eV in a value and 0.16 eV in a change. The barrier for electrons did worse than predicting no change, with a mean error of 1.2 eV on six junctions, whose values were derived from valence offsets and gaps, or from tunnelling fits that their authors call underestimates (Kim et al., 2017 and 2019; Cho et al., 2021). Alloys and the gaps are unchecked.", "properties": {"barrier for holes": {"bar": "missed, with too few cases, an error in a change of 0.43 eV, against a bar of 0.35 and 0.73 for predicting no change, and an error in a value of 0.58 eV, against a bar of 0.17", "least_change_taken_as_resolved": "0.75 eV"}}, "failed": {"barrier for electrons": "an error in a change of 0.83 eV, against a bar of 0.13 and 0.27 for predicting no change"}}, "warnings": "An alloy is one small ordered cell, the interfaces are undoped, and the atoms don't vibrate. Whether a layer could be grown, or would relax its strain, separate or take another structure, is untested. Each bulk layer keeps a centre of inversion, so a ferroelectric is calculated unpolarised. The superlattice's free planes can polarise. In five junctions with a titanate, barring their moves in the plane changed the r²SCAN line-up by up to 0.05 eV. Relaxed in the DFT code's r²SCAN, eleven alloys' lattice constants lay from 0.1% below to 0.8% above the interpolated ones, so an alloy's strains can be out by that much. Two B cations in equal amounts are in rock-salt order, whose gap may be far from a random alloy's. The layers share an AO plane at one interface and a BO₂ plane at the other, and the barriers are the mean of the two. Those planes leave no charge even where the cations' valences differ, so any electron gas is left out.", "definitions": "The barrier for electrons is the second layer's conduction edge less the first's, and that for holes is the first's valence edge less the second's. Of the four methods, the last is the result, and the only one that the check against measurements speaks of. The substrate only sets the lattice in the plane. Strain is positive under tension, against a lattice that in an alloy is interpolated linearly between calculated ones.", "barriers_from_the_first_layer_into_the_second_eV": {"r²SCAN": {"electrons": 1.024, "holes": -0.726}, "HSE06": {"electrons": 1.284, "holes": -1.01}, "dielectric-dependent hybrid": {"electrons": 1.213, "holes": -0.903}, "that hybrid with spin–orbit coupling": {"electrons": 1.223, "holes": -0.908}}, "calculated_alignment": "staggered (type II)", "layers": [{"material": "KNbO₃", "is_an_ordered_model_of_an_alloy": false, "strains_along_the_cell_vectors_in_the_plane_percent": [1.45, 1.45], "principal_strains_in_the_plane_percent": [1.45, 1.45], "strain_along_the_growth_percent": -0.53, "mean_bonds_A": {"Nb–O": 2.014}, "mean_B_O_B_angles_degrees": {"in the plane": 180.0, "across the plane": 180.0}, "electronic_permittivity_r2scan": 5.82, "share_of_exact_exchange": 0.172, "orbitals_of_the_edges_r2scan": {"valence": {"O 2p": 1.0}, "conduction": {"Nb 4d": 1.0}}, "gap_eV": {"r²SCAN": 1.856, "HSE06": 2.726, "dielectric-dependent hybrid": 2.821, "that hybrid with spin–orbit coupling": 2.784}, "structure_before_relaxing_A": {"symbols": ["O", "O", "O", "O", "O", "O", "O", "O", "O", "O", "O", "O", "Nb", "Nb", "Nb", "Nb", "K", "K", "K", "K"], "cell": [[5.734, 0.0, 0.0], [0.0, 5.734, 0.0], [0.0, 0.0, 7.923228]], "positions": [[1.29015, 1.57685, -0.198109], [4.15715, 1.29015, 0.198109], [1.57685, 4.44385, -0.198109], [4.44385, 4.15715, 0.198109], [0.286659, 0.0, 1.980807], [2.580341, 2.867, 1.980807], [1.29015, 1.57685, 4.159723], [4.15715, 1.29015, 3.763505], [1.57685, 4.44385, 4.159723], [4.44385, 4.15715, 3.763505], [-0.286659, 0.0, 5.942421], [3.153659, 2.867, 5.942421], [0.0, 0.0, 0.0], [2.867, 2.867, 0.0], [0.0, 0.0, 3.961614], [2.867, 2.867, 3.961614], [2.867, 0.0, 1.980807], [0.0, 2.867, 1.980807], [2.867, 0.0, 5.942421], [0.0, 2.867, 5.942421]]}, "structure_after_relaxing_A": {"symbols": ["O", "O", "O", "O", "O", "O", "O", "O", "O", "O", "O", "O", "Nb", "Nb", "Nb", "Nb", "K", "K", "K", "K"], "cell": [[5.734, 0.0, 0.0], [0.0, 5.734, 0.0], [0.0, 0.0, 7.94973]], "positions": [[1.433488, 1.433498, 7.949449], [4.300488, 1.433502, 0.000281], [1.433512, 4.300498, 7.949449], [4.300512, 4.300502, 0.000281], [0.000409, -3e-06, 1.987432], [2.866591, 2.866997, 1.987432], [1.433488, 1.433498, 3.975145], [4.300488, 1.433502, 3.974584], [1.433512, 4.300498, 3.975145], [4.300512, 4.300502, 3.974584], [5.733591, 3e-06, 5.962297], [2.867409, 2.867003, 5.962297], [0.0, -0.0, -0.0], [2.867, 2.867, -0.0], [0.0, -0.0, 3.974865], [2.867, 2.867, 3.974865], [2.866988, -2e-06, 1.987432], [1.2e-05, 2.866998, 1.987432], [2.867012, 2e-06, 5.962297], [-1.2e-05, 2.867002, 5.962297]]}}, {"material": "Ca₀.₅Pb₀.₅Zr₀.₅Ti₀.₅O₃", "is_an_ordered_model_of_an_alloy": true, "strains_along_the_cell_vectors_in_the_plane_percent": [2.01, 2.01], "principal_strains_in_the_plane_percent": [2.01, 2.01], "strain_along_the_growth_percent": -1.32, "mean_bonds_A": {"Zr–O": 2.109, "Ti–O": 1.987}, "mean_B_O_B_angles_degrees": {"in the plane": 158.4, "across the plane": 153.6}, "electronic_permittivity_r2scan": 5.72, "share_of_exact_exchange": 0.175, "orbitals_of_the_edges_r2scan": {"valence": {"O 2p": 0.751, "Pb 6s": 0.238, "Pb 6p": 0.008}, "conduction": {"O 2p": 0.023, "Zr 4d": 0.214, "Ti 3d": 0.733, "Pb 6p": 0.026}}, "gap_eV": {"r²SCAN": 2.155, "HSE06": 3.001, "dielectric-dependent hybrid": 3.131, "that hybrid with spin–orbit coupling": 3.099}, "structure_before_relaxing_A": {"symbols": ["O", "O", "O", "O", "O", "O", "O", "O", "O", "O", "O", "O", "Zr", "Ti", "Ti", "Zr", "Ca", "Pb", "Ca", "Pb"], "cell": [[5.734, 0.0, 0.0], [0.0, 5.734, 0.0], [0.0, 0.0, 7.854635]], "positions": [[1.29015, 1.57685, -0.196373], [4.15715, 1.29015, 0.196373], [1.57685, 4.44385, -0.196373], [4.44385, 4.15715, 0.196373], [0.286689, 0.0, 1.963659], [2.580311, 2.867, 1.963659], [1.29015, 1.57685, 4.123691], [4.15715, 1.29015, 3.730945], [1.57685, 4.44385, 4.123691], [4.44385, 4.15715, 3.730945], [-0.286689, 0.0, 5.890977], [3.153689, 2.867, 5.890977], [0.0, 0.0, 0.0], [2.867, 2.867, 0.0], [0.0, 0.0, 3.927318], [2.867, 2.867, 3.927318], [2.867, 0.0, 1.963659], [0.0, 2.867, 1.963659], [2.867, 0.0, 5.890977], [0.0, 2.867, 5.890977]]}, "structure_after_relaxing_A": {"symbols": ["O", "O", "O", "O", "O", "O", "O", "O", "O", "O", "O", "O", "Zr", "Ti", "Ti", "Zr", "Ca", "Pb", "Ca", "Pb"], "cell": [[5.734, 0.0, 0.0], [0.0, 5.734, 0.0], [-0.050847, -0.066288, 7.844002]], "positions": [[1.312344, 1.525243, 7.5561], [4.068497, 1.281477, 0.35607], [1.614657, 4.386235, 7.487933], [4.370809, 4.142469, 0.287902], [0.483607, -0.038288, 2.031134], [2.477551, 3.039478, 1.891197], [1.262073, 1.457221, 4.226324], [4.162082, 1.208811, 3.546724], [1.521072, 4.4589, 4.297278], [4.42108, 4.210491, 3.617679], [5.199546, -0.028001, 5.812868], [3.205602, 2.628233, 5.952806], [0.0, -0.0, -0.0], [2.867, 2.867, 0.0], [-0.025423, -0.033144, 3.922001], [2.841577, 2.833856, 3.922001], [2.901557, -0.214411, 1.940216], [-0.110589, 2.76175, 1.96508], [2.781597, 0.148123, 5.903786], [0.059742, 2.905962, 5.878922]]}}], "superlattice": {"thicknesses_A": {"Ca₀.₅Pb₀.₅Zr₀.₅Ti₀.₅O₃": 21.6, "KNbO₃": 25.8}, "atoms_held": [1, 3, 6, 8, 11, 14, 17, 20, 23, 26, 29, 31, 34, 36, 39, 42, 45, 48, 51, 53, 56, 59, 63, 66, 70, 73, 76, 79, 82, 85, 89, 92, 95, 98, 102, 105, 108, 111, 115, 118], "structure_before_relaxing_A": {"symbols": ["O", "O", "O", "O", "O", "O", "O", "O", "O", "O", "O", "O", "O", "O", "O", "O", "O", "O", "O", "O", "O", "O", "O", "O", "O", "O", "O", "O", "O", "O", "O", "O", "O", "Zr", "Zr", "Zr", "Ti", "Ti", "Ti", "Ti", "Ti", "Zr", "Zr", "Zr", "Ca", "Ca", "Ca", "Pb", "Pb", "Pb", "Ca", "Ca", "Pb", "Pb", "Pb", "O", "O", "O", "O", "O", "O", "O", "O", "O", "O", "O", "O", "O", "O", "O", "O", "O", "O", "O", "O", "O", "O", "O", "O", "O", "O", "O", "O", "O", "O", "O", "O", "O", "O", "O", "O", "O", "O", "O", "Nb", "Nb", "Nb", "Nb", "Nb", "Nb", "Nb", "Nb", "Nb", "Nb", "Nb", "Nb", "Nb", "K", "K", "K", "K", "K", "K", "K", "K", "K", "K", "K", "K", "K"], "cell": [[5.734, 0.0, 0.0], [0.0, 5.734, 0.0], [-0.139829, -0.182292, 47.407628]], "positions": [[1.223362, 1.409239, 47.119726], [1.312344, 1.525243, 7.5561], [1.261497, 1.458955, 15.400102], [4.01765, 1.215189, 8.200072], [3.966803, 1.148901, 16.044074], [1.525675, 4.270231, 47.051559], [1.614657, 4.386235, 7.487933], [1.56381, 4.319947, 15.331935], [4.319962, 4.076181, 8.131904], [4.269115, 4.009893, 15.975906], [0.483607, 5.695712, 2.031134], [0.43276, 5.629424, 9.875136], [0.381913, 5.563136, 17.719138], [2.477551, 3.039478, 1.891197], [2.426704, 2.97319, 9.735199], [2.375857, 2.906902, 17.579201], [1.262073, 1.457221, 4.226324], [1.211226, 1.390933, 12.070326], [1.160379, 1.324645, 19.914328], [4.162082, 1.208811, 3.546724], [4.111235, 1.142523, 11.390726], [4.060388, 1.076235, 19.234728], [1.521072, 4.4589, 4.297278], [1.470225, 4.392612, 12.14128], [1.419378, 4.326324, 19.985282], [4.42108, 4.210491, 3.617679], [4.370233, 4.144203, 11.461681], [4.319386, 4.077915, 19.305683], [5.199546, 5.705999, 5.812868], [5.148699, 5.639711, 13.65687], [3.205602, 2.628233, 5.952806], [3.154755, 2.561945, 13.796808], [3.103908, 2.495657, 21.64081], [-0.0, 0.0, -0.0], [5.683153, 5.667712, 7.844002], [5.632306, 5.601424, 15.688004], [2.816153, 2.800712, 7.844002], [2.765306, 2.734424, 15.688004], [5.708577, 5.700856, 3.922001], [5.65773, 5.634568, 11.766003], [5.606883, 5.56828, 19.610005], [2.841577, 2.833856, 3.922001], [2.79073, 2.767568, 11.766003], [2.739883, 2.70128, 19.610005], [2.901557, 5.519589, 1.940216], [2.85071, 5.453301, 9.784218], [2.799863, 5.387013, 17.62822], [5.623411, 2.76175, 1.96508], [5.572564, 2.695462, 9.809082], [5.521717, 2.629174, 17.653084], [2.781597, 0.148123, 5.903786], [2.73075, 0.081835, 13.747788], [0.059742, 2.905962, 5.878922], [0.008895, 2.839674, 13.722924], [-0.041952, 2.773386, 21.566926], [1.293659, 1.251206, 23.558157], [1.293659, 1.251206, 31.507887], [1.293659, 1.251206, 39.457617], [4.160659, 1.25121, 23.558719], [4.160659, 1.25121, 31.508449], [4.160659, 1.25121, 39.458179], [4.300488, 1.433502, 0.000281], [1.293683, 4.118206, 23.558157], [1.293683, 4.118206, 31.507887], [1.293683, 4.118206, 39.457617], [4.160683, 4.11821, 23.558719], [4.160683, 4.11821, 31.508449], [4.160683, 4.11821, 39.458179], [4.300512, 4.300502, 0.000281], [5.59458, 5.551705, 25.54587], [5.59458, 5.551705, 33.4956], [5.59458, 5.551705, 41.44533], [2.726762, 2.684705, 25.54587], [2.726762, 2.684705, 33.4956], [2.726762, 2.684705, 41.44533], [1.293659, 1.251206, 27.533583], [1.293659, 1.251206, 35.483313], [1.293659, 1.251206, 43.433043], [4.160659, 1.25121, 27.533022], [4.160659, 1.25121, 35.482752], [4.160659, 1.25121, 43.432482], [1.293683, 4.118206, 27.533583], [1.293683, 4.118206, 35.483313], [1.293683, 4.118206, 43.433043], [4.160683, 4.11821, 27.533022], [4.160683, 4.11821, 35.482752], [4.160683, 4.11821, 43.432482], [5.593762, 5.551711, 21.571005], [5.593762, 5.551711, 29.520735], [5.593762, 5.551711, 37.470465], [5.593762, 5.551711, 45.420195], [2.72758, 2.684711, 29.520735], [2.72758, 2.684711, 37.470465], [2.72758, 2.684711, 45.420195], [5.594171, 5.551708, 23.558438], [5.594171, 5.551708, 31.508168], [5.594171, 5.551708, 39.457898], [2.727171, 2.684708, 23.558438], [2.727171, 2.684708, 31.508168], [2.727171, 2.684708, 39.457898], [2.867, 2.867, 0.0], [5.594171, 5.551708, 27.533303], [5.594171, 5.551708, 35.483033], [5.594171, 5.551708, 43.432763], [2.727171, 2.684708, 27.533303], [2.727171, 2.684708, 35.483033], [2.727171, 2.684708, 43.432763], [2.727159, 5.551706, 25.54587], [2.727159, 5.551706, 33.4956], [2.727159, 5.551706, 41.44533], [5.594183, 2.684706, 25.54587], [5.594183, 2.684706, 33.4956], [5.594183, 2.684706, 41.44533], [2.727183, 5.55171, 21.571005], [2.727183, 5.55171, 29.520735], [2.727183, 5.55171, 37.470465], [2.727183, 5.55171, 45.420195], [5.594159, 2.68471, 29.520735], [5.594159, 2.68471, 37.470465], [5.594159, 2.68471, 45.420195]]}, "structure_after_relaxing_A": {"symbols": ["O", "O", "O", "O", "O", "O", "O", "O", "O", "O", "O", "O", "O", "O", "O", "O", "O", "O", "O", "O", "O", "O", "O", "O", "O", "O", "O", "O", "O", "O", "O", "O", "O", "Zr", "Zr", "Zr", "Ti", "Ti", "Ti", "Ti", "Ti", "Zr", "Zr", "Zr", "Ca", "Ca", "Ca", "Pb", "Pb", "Pb", "Ca", "Ca", "Pb", "Pb", "Pb", "O", "O", "O", "O", "O", "O", "O", "O", "O", "O", "O", "O", "O", "O", "O", "O", "O", "O", "O", "O", "O", "O", "O", "O", "O", "O", "O", "O", "O", "O", "O", "O", "O", "O", "O", "O", "O", "O", "O", "Nb", "Nb", "Nb", "Nb", "Nb", "Nb", "Nb", "Nb", "Nb", "Nb", "Nb", "Nb", "Nb", "K", "K", "K", "K", "K", "K", "K", "K", "K", "K", "K", "K", "K"], "cell": [[5.734, 0.0, 0.0], [0.0, 5.734, 0.0], [-0.139829, -0.182292, 47.407628]], "positions": [[1.445524, 1.150895, 47.466367], [1.312344, 1.525243, 7.5561], [1.230356, 1.477998, 15.40497], [4.01765, 1.215189, 8.200072], [3.92451, 1.133795, 16.023641], [1.229723, 3.98018, 47.24465], [1.614657, 4.386235, 7.487933], [1.547588, 4.33956, 15.333003], [4.319962, 4.076181, 8.131904], [4.251713, 4.010406, 15.965991], [0.372634, 5.523192, 2.053325], [0.43276, 5.629424, 9.875136], [0.331648, 5.54891, 17.699759], [2.571635, 3.063526, 1.944615], [2.426704, 2.97319, 9.735199], [2.386546, 2.901842, 17.572321], [1.205554, 1.478674, 4.144551], [1.211226, 1.390933, 12.070326], [1.073843, 1.344406, 19.778971], [4.091345, 1.108781, 3.564753], [4.111235, 1.142523, 11.390726], [4.03954, 1.046618, 19.279873], [1.59394, 4.477183, 4.327943], [1.470225, 4.392612, 12.14128], [1.25611, 4.187253, 19.794639], [4.50892, 4.102114, 3.758327], [4.370233, 4.144203, 11.461681], [4.270895, 4.053765, 19.416741], [5.202765, 5.699872, 5.823451], [5.148699, 5.639711, 13.65687], [3.214175, 2.579905, 5.967085], [3.154755, 2.561945, 13.796808], [2.957164, 2.675623, 21.67146], [-0.044612, 0.014916, 0.003672], [5.683153, 5.667712, 7.844002], [5.646525, 5.593737, 15.657697], [2.816153, 2.800712, 7.844002], [2.810647, 2.697676, 15.686], [5.612848, 5.792115, 3.932059], [5.65773, 5.634568, 11.766003], [5.667935, 5.556329, 19.561077], [2.82694, 2.897238, 3.968219], [2.79073, 2.767568, 11.766003], [2.725936, 2.620331, 19.588749], [2.754932, 5.649555, 1.919109], [2.85071, 5.453301, 9.784218], [2.81595, 5.331878, 17.61362], [5.679913, 2.983845, 1.975742], [5.572564, 2.695462, 9.809082], [5.590816, 2.653861, 17.694442], [2.765135, 0.171014, 5.91713], [2.73075, 0.081835, 13.747788], [0.038332, 2.982432, 5.866125], [0.008895, 2.839674, 13.722924], [-0.178312, 2.897279, 21.480964], [1.327062, 1.273965, 23.536012], [1.293659, 1.251206, 31.507887], [1.306069, 1.289135, 39.444775], [4.206241, 1.262781, 23.660092], [4.160659, 1.25121, 31.508449], [4.133977, 1.282811, 39.455806], [4.277738, 1.496361, 0.254542], [1.318807, 4.093272, 23.518928], [1.293683, 4.118206, 31.507887], [1.272613, 4.144255, 39.439439], [4.192981, 4.148929, 23.65302], [4.160683, 4.11821, 31.508449], [4.169666, 4.151714, 39.455396], [4.163121, 4.336658, 0.217518], [5.661197, 5.532759, 25.581193], [5.59458, 5.551705, 33.4956], [5.635044, 5.571643, 41.416169], [2.72057, 2.670431, 25.570856], [2.726762, 2.684705, 33.4956], [2.722403, 2.715092, 41.430264], [1.280851, 1.234225, 27.567356], [1.293659, 1.251206, 35.483313], [1.315798, 1.272696, 43.416933], [4.182167, 1.226378, 27.539164], [4.160659, 1.25121, 35.482752], [4.162427, 1.230058, 43.355109], [1.318803, 4.091009, 27.567289], [1.293683, 4.118206, 35.483313], [1.313978, 4.088569, 43.440822], [4.14183, 4.095574, 27.545507], [4.160683, 4.11821, 35.482752], [4.178291, 4.126839, 43.385286], [5.47519, 5.505007, 21.626441], [5.59329, 5.532397, 29.5349], [5.593762, 5.551711, 37.470465], [5.547192, 5.598325, 45.343887], [2.738453, 2.663899, 29.532652], [2.72758, 2.684711, 37.470465], [2.827157, 2.648012, 45.39939], [5.430705, 5.592823, 23.565963], [5.594171, 5.551708, 31.508168], [5.587589, 5.381675, 39.455841], [2.586991, 2.697306, 23.606793], [2.727171, 2.684708, 31.508168], [2.717196, 2.519359, 39.437022], [2.788275, 2.861291, -0.061851], [5.599566, 5.732918, 27.535989], [5.594171, 5.551708, 35.483033], [5.400087, 5.548996, 43.411172], [2.727254, 2.862271, 27.562056], [2.727171, 2.684708, 35.483033], [2.552005, 2.674921, 43.379214], [2.689724, 5.604263, 25.578197], [2.727159, 5.551706, 33.4956], [2.669712, 5.504908, 41.420116], [5.562437, 2.752779, 25.585401], [5.594183, 2.684706, 33.4956], [5.541331, 2.637733, 41.417466], [2.695164, 5.567073, 21.577017], [2.730748, 5.59842, 29.549279], [2.727183, 5.55171, 37.470465], [2.649803, 5.535444, 45.37123], [5.594917, 2.730113, 29.549695], [5.594159, 2.68471, 37.470465], [5.521355, 2.68111, 45.358147]]}}, "run_times": ["r²SCAN relaxation of a strained layer in the DFT code, 4 runs (20 atoms): 43 to 91 s each on 16 vCPUs (Intel Xeon).", "r²SCAN bands and permittivity of a strained layer in the DFT code, 2 runs (20 atoms): 127 to 151 s each on 16 vCPUs (Intel Xeon).", "r²SCAN, HSE06, dielectric-dependent hybrid and spin–orbit levels of a strained layer in the DFT code, 2 runs (20 atoms): 186 to 208 s each on 16 vCPUs (Intel Xeon).", "r²SCAN relaxation of the superlattice (120 atoms): 361 s on 16 vCPUs (Intel Xeon)."]}